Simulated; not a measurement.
{"formula": "MnPd2Cu", "space_group": "Fm-3m", "property": "plasma frequency and Fermi velocity", "method": {"name": "r²SCAN", "program": "The DFT code and BoltzTraP2 26.3.1", "known_error": "In our tests on 28 metals, its plasma frequencies missed the measured ones by 13% in the median and were mostly too high, most of all in the magnets Fe and FeSn, at 1.7 and 2.6 times the measured."}, "notes": ["BoltzTraP2 interpolated the bands from 286 irreducible k-points. The sums over the Fermi surface are at 300 K, without spin–orbit coupling. The plasma frequency is Drude's, unscreened. All electrons are taken to have one mean free path λ, which isn't calculated. Correlations that make electrons heavier are left out.", "These are the figures of the magnetic order that is given, and can change much with that order.", "The remaining notes are on the crystal's structure and ground state.", "r²SCAN can give a metal moments that are too large, or that the real one lacks, and can choose the wrong order."], "values": {"plasma_frequency_eV": 5.54, "rms_fermi_velocity_1e5_m_per_s": 9.04, "resistivity_times_mean_free_path_1e-16_ohm_m2": 14.9, "spin_polarisation_of_current_percent": 32}, "structure": {"cell": {"a": 6.08}, "sites": [["Mn", "4a", 0, 0, 0], ["Pd", "8c", 0.25, 0.25, 0.25], ["Cu", "4b", 0.5, 0.5, 0.5]], "relaxed_in": "r²SCAN", "starting_structure": "a calculated one from the Open Quantum Materials Database"}, "ground_state": {"method": "r²SCAN", "program": "dft", "energy_above_hull_meV_per_atom": 14, "magnetic_order": "ferromagnetic"}, "notes_on_the_results": {"notes": ["The mean plasma frequency is 4.50 eV for the majority spin and 3.23 eV for the minority spin, which add in squares. In these sums the two spins have 0.09 and 0.11 states per eV and atom, with root-mean-square velocities of 10.8 and 7.18 × 10⁵ m/s. With one relaxation time, the current's spin polarisation is 32%, in favour of the majority spin.", "The remaining notes are on the crystal's structure and ground state.", "The crystal lies 14 meV per atom above another structure of this formula, one from OQMD in space group P4/mmm."]}, "run_times": {"this_property": ["r²SCAN single point with band energies, 5 runs (4 atoms, 16×16×16 k-mesh, spin-polarised): from 10 s (bands at 56 k-points) to 18 s (bands at 320 k-points) on 4 vCPUs (AMD EPYC), summing to 66 s.", "BoltzTraP2, band interpolation and Boltzmann transport, 3 runs (4 atoms): from 9 s (5 bands, 120 irreducible k-points) to 11 s (5 bands, 286 irreducible k-points) on 4 vCPUs (AMD EPYC), summing to 30 s.", "Together these used 6.4 vCPU-minutes."]}}